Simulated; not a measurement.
{"formula": "BaNi2Cu", "space_group": "R3m", "property": "electric field gradients and quadrupole couplings", "method": {"name": "r²SCAN", "program": "our DFT code", "known_error": "In our tests on 74 crystals, none a known magnet or with a U, 83 quadrupole couplings lay typically 10% from the measured ones, but small ones can be far off, and in four salts with nearly degenerate d orbitals Fe's Mössbauer splittings were mostly 1.6 to 3 times too large."}, "notes": ["The gradients are for atoms at rest. Vzz is the tensor's principal value of largest size. A coupling is the size of eQVzz/h, for the isotope's tabulated quadrupole moment Q (Stone, IAEA, INDC(NDS)-0833, 2021). A site's number counts its element's sites in the structure's order.", "The gradients are those of the magnetic state, whose order, uneven filling of the orbitals or slight distortion can give a site a gradient or an asymmetry that the structure's symmetry forbids. Where it makes a site's atoms differ, the largest is given. An NQR line leaves out the hyperfine field of that order, which would split it."], "caution": "Some of these results are doubtful; see the notes after them.", "values": {"sites": {"Ba": {"Vzz_1e21_V_per_m2": -17.0, "asymmetry": 0.0, "isotope": "137Ba", "quadrupole_coupling_size_MHz": 96.7, "highest_NQR_line_MHz": 48.4}, "Ni1": {"Vzz_1e21_V_per_m2": -0.1, "asymmetry": 0.0, "isotope": "61Ni", "quadrupole_coupling_size_MHz": 0.402, "highest_NQR_line_MHz": 0.201}, "Ni2": {"Vzz_1e21_V_per_m2": -2.09, "asymmetry": 0.0, "isotope": "61Ni", "quadrupole_coupling_size_MHz": 8.19, "highest_NQR_line_MHz": 4.09}, "Cu": {"Vzz_1e21_V_per_m2": 7.08, "asymmetry": 0.0, "Vzz_axis": "along c", "isotope": "63Cu", "quadrupole_coupling_size_MHz": 37.7, "highest_NQR_line_MHz": 18.8}}}, "structure": {"cell": {"a": 4.133, "c": 16.121}, "sites": [["Ba", "3a", 0, 0, 0], ["Ni", "3a", 0, 0, 0.1816], ["Ni", "3a", 0, 0, 0.5046], ["Cu", "3a", 0, 0, 0.8162]], "relaxed_in": "r²SCAN", "starting_structure": "a calculated one from the Alexandria database"}, "ground_state": {"method": "r²SCAN", "program": "our DFT code", "energy_above_hull_meV_per_atom": 29, "magnetic_order": "ferromagnetic", "kind_of_order_is_decided_in_this_method": false}, "notes_on_the_results": {"notes": ["By Löwdin's projections, Cu's d orbitals hold 9.73 electrons, and dxy + dx²−y² − (dxz + dyz)/2 − dz² is −0.04, with z along the axis of Vzz. These counts move charge from anions to cations, so they compare only between sites with like neighbours, and to about 0.03 electron. A positive imbalance makes Vzz more positive, but uneven p orbitals, which aren't counted, often outweigh it.", "The gradient at Ni1 and Ni2 is less sure than the known error says. In our repeats of gradients over 0.3 × 10²¹ V/m² that passed our other checks, our DFT code's and VASP's sizes differed by over a quarter at 17 of 48 sites of Ni and 12 of 44 of Ir, against 4% of all others.", "At Ba, Ni1 and Ni2, a coarser mesh of k-points may change the gradient by up to a quarter, or by 0.04 × 10²¹ V/m² where it is small.", "The remaining notes are on the crystal's structure and ground state.", "Another structure of this formula, one from Alexandria in space group R-3m, lies 11 meV per atom below the crystal.", "The magnetic order is undecided, since the lowest states are too close to rank with confidence. DFT often gives a metal weak moments that the real one lacks, so this one's may not be real."]}, "run_times": {"this_property": ["Our DFT code, r²SCAN single point with electric field gradients, 2 runs (4 atoms, spin-polarised): 99 s (5,292 k-points) and 3.7 min (15,680 k-points) on 16 vCPUs (AMD EPYC).", "Our DFT code, r²SCAN single point (4 atoms, 3,456 k-points, spin-polarised): 79 s on 16 vCPUs (AMD EPYC).", "Together these used 1.8 vCPU-hours."]}}